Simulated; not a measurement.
{"formula": "Sr3Ga3Ge2TaO14", "space_group": "P321", "property": "piezoelectric response", "method": {"name": "r²SCAN, from the Berry phases and stresses of strained cells, the Born charges and the vibrations at Γ, at 0 K", "program": "dft", "known_error": "In our tests of r²SCAN on three crystals like wurtzite, d₃₃ was 2 to 20% from the measured one, and a soft crystal's coefficients, or those whose electrons' and atoms' parts largely cancel, can be much further off."}, "notes": ["The coefficients are the independent ones of one domain, in Voigt's notation, with x along a and y in the plane of a and b. e is for a held strain, and d for a free crystal.", "The values leave out spin–orbit coupling.", "The remaining notes are on the crystal's structure and ground state.", "In a wide-gap oxide of Ti, V, Nb, Ta, Mo or W, the gap in r²SCAN is typically 0 to 15% below the measured edge of absorption, by our tests."], "structure": {"cell": {"a": 8.396, "c": 5.117}, "sites": [["Sr", "3e", 0.4247, 0, 0], ["Ga", "3f", 0.7516, 0, 0.5], ["Ge", "2d", "1/3", "2/3", 0.4689], ["Ta", "1a", 0, 0, 0], ["O", "2d", "1/3", "2/3", 0.804], ["O", "6g", 0.0905, 0.2183, 0.7674], ["O", "6g", 0.1588, 0.695, 0.3204]], "relaxed_in": "r²SCAN", "starting_structure": "a calculated one from the Materials Cloud three-dimensional crystals database, as copied in the data set Massive Atomic Diversity"}, "values": {"largest_longitudinal_e_C_per_m2": 0.36, "largest_longitudinal_d_pC_per_N": 4.4, "largest_shear_d_pC_per_N": 8.8, "size_of_hydrostatic_d_pC_per_N": 0.0, "largest_longitudinal_g_mV_m_per_N": 41.8, "largest_thickness_coupling_k2_percent": 0.8, "largest_shear_thickness_coupling_k2_percent": 3.0, "largest_clamped_film_e31f_C_per_m2": 0.53, "largest_harvesting_figure_GPa": 2.7, "e_C_per_m2": {"e11": -0.36, "e14": 0.04}, "d_pC_per_N": {"d11": -4.4, "d14": -0.2}, "elastic_constants_GPa": {"C11": 150, "C12": 68.2, "C13": 73.8, "C33": 197, "C44": 52.4, "C14": -5.7}}, "ground_state": {"method": "r²SCAN", "program": "dft", "energy_above_hull_meV_per_atom": 0, "magnetic_order": "none"}, "notes_on_the_results": {"notes": ["The longitudinal e is largest in size along a, at −0.36 C/m². Of that, +0.09 comes from the electrons with the atoms held, and −0.45 from the atoms' shifts.", "A plate's most nearly longitudinal thickness vibration has a coupling k² of up to 0.8%, with the plate's normal along a. Along it, the static permittivity with the cell held is 11.5, and the stiffness against stretching is 150 GPa. A shear thickness vibration's k² is up to 3.0%, with the normal along (x, y, z) = (0.00, 1.00, 0.01).", "In a film that its substrate holds in the plane, the transverse coefficient e₃₁,f, which is the charge on its faces for a stretch in the plane, is up to 0.53 C/m² in size, with the film's normal along a. The harvesting figure e₃₁,f²/ε is up to 2.7 GPa, with the normal along a, where the film's relative permittivity is 11.6.", "In size, the largest longitudinal d is 4.4 pC/N, along a. The largest voltage coefficient g of a plate with electrodes on its faces, which is d over the free crystal's permittivity, both along its normal, is 41.8 mV m/N, along a. The largest shear coefficient of any cut is 8.8 pC/N in size, with the field along (x, y, z) = (0.00, 1.00, 0.01), and the shear in a plane that contains the field. The crystal isn't polar, so an equal pressure on all sides gives no polarisation."]}, "run_times": {"this_property": ["r²SCAN DFPT Γ-point phonons, permittivity and Born charges with their ground state (23 atoms, 36 k-points, 6×6×6 k-mesh for the field's response in a reduced basis): 5.9 min on 16 vCPUs (AMD EPYC).", "r²SCAN single point with Berry-phase polarisation, 5 runs (23 atoms, 45 k-points): 70 to 94 s each on 4 vCPUs (AMD EPYC), summing to 7.3 min.", "Together these used 2.1 vCPU-hours."]}}